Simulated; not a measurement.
{"material": "amorphous Zr₉₁Ti₉ oxide", "family": "amorphous high-κ oxides", "design": {"base": "Zr", "second": "Ti", "second_percent": 9, "third": null, "third_percent": 0, "fourth": null, "fourth_percent": 0, "nitrogen": 0}, "nominal_atomic_percent": {"O": 66.67, "Ti": 3.0, "Zr": 30.33}, "method": "The learned potential PET-MAD-S 1.6 cooled 6 melts of about 99 atoms (starting temperature 3400 to 4200 K) at 75 to 280 K/ps, with its pressure corrected to DFT's, to 45% of their starting temperature, and then to 300 K in a few ps. r²SCAN+rVV10 then relaxed each glass's atoms and volume at 0 K. Springs kept the hot anions from pairing. So fast a quench leaves more disorder than a real glass has, and the composition may really crystallise or unmix. VASP then calculated the cells in r²SCAN+rVV10 at one k-point, without spin. A cell counts as relaxed if no force is over 0.15 eV/Å. A learned potential proposes how the ions follow a strain or a field, and directions in which it slides are pinned. That can leave one cell's modulus a fifth too high. The moduli are Voigt's averages, an upper bound. Neighbours are counted within 1.32 times the cation's usual distance to its three nearest anions, and their means are over the cations. The mean bond length averages each kind of bond's median. The formation energy is from the elements' crystals and molecules, whose runs had their own cutoff and k-meshes, with no correction. The electrons' responses are plain r²SCAN's. The spectrum is of independent electrons on a finer mesh, with the empty bands raised by HSE06's shift. Tauc's line is fitted where α is 30,000 to 200,000 per cm, and no gap is given where it ends well below the cells' lowest transitions. The index is at 633 nm, from ε∞ in a finite field, with that spectrum's dispersion.", "check_against_measurements": {"summary": "Against measurements on dense films and bulk glasses of oxides and oxynitrides, this method's mean error, and its root-mean-square error in a change, were: density 1% low and 5% (45 cases); Young's modulus 18% low and 21% (29 cases); index 1% high and 3% (34 cases); dielectric constant κ 3% low and 37% (76 cases); Tauc gap 13% low and 23% (31 cases, and 1 with no value). Over amorphous materials of all sorts, they were 1% high and 2% for 50 bond lengths, and 1% high and 13% for 53 coordination numbers. No formation energy or thermal conductivity was compared.", "properties": {"density": {"bar": "met", "least_change_taken_as_resolved": "12%"}, "Young's modulus": {"bar": "missed, with an error in a change of 21% (23% among films), against a bar of 11% and 64% for predicting no change", "least_change_taken_as_resolved": "26%"}, "refractive index": {"bar": "missed, with an error in a change of 4.1% among films, against a bar of 3.5% and 19% for predicting no change", "least_change_taken_as_resolved": "7%"}, "dielectric constant κ": {"bar": "missed, with an error in a change of 37% (45% among films), against a bar of 15% and 90% for predicting no change", "least_change_taken_as_resolved": "57%"}, "Tauc gap": {"bar": "missed, with an error in a change of 23%, against a bar of 9% and 39% for predicting no change", "least_change_taken_as_resolved": "26%"}, "mean bond length": {"bar": "missed, with an error in a change of 2.7% among films, against a bar of 2% and 22% for predicting no change", "least_change_taken_as_resolved": "4%"}, "mean coordination number": {"bar": "missed, with an error in a change of 13% (15% among films), against a bar of 10% and 69% for predicting no change", "least_change_taken_as_resolved": "17%"}}}, "known_limit": "In the comparison with measurements, five of nine films with much La or Zr had a calculated κ of 1.6 to 1.8 times the measured one, though two of LaLuO₃ had a third too little. So a rise in κ that comes from adding either may not be real.", "density_g_per_cm3": {"mean": 5.379, "standard_error": 0.064, "cells": 6}, "youngs_modulus_gpa": {"mean": 142.611, "standard_error": 2.938, "cells": 6}, "refractive_index": {"mean": 2.202, "standard_error": 0.013, "cells": 4}, "static_dielectric_constant": {"mean": 24.072, "standard_error": 0.845, "cells": 4}, "tauc_gap_ev": {"mean": 4.67, "standard_error": 0.061, "cells": 4}, "mean_coordination": {"mean": 6.465, "standard_error": 0.071, "cells": 6}, "mean_bond_length_angstrom": {"mean": 2.114, "standard_error": 0.008, "cells": 6}, "formation_energy_ev_per_atom": {"mean": -3.63, "standard_error": 0.004, "cells": 6}, "reuss_lower_bound_on_youngs_modulus_gpa": 127.012, "neighbours": {"O": {"Ti": {"number": 0.25, "median_distance_angstrom": 1.92}, "Zr": {"number": 2.982, "median_distance_angstrom": 2.13}}, "Ti": {"O": {"number": 5.5, "median_distance_angstrom": 1.92}}, "Zr": {"O": {"number": 6.561, "median_distance_angstrom": 2.13}}}, "spectrum": {"note": "Near and below the gap it includes the defect states that so fast a quench leaves.", "photon_energy_ev": [3.7, 4.2, 4.7, 5.2, 5.7, 6.2, 6.7, 7.2, 7.7], "epsilon_2": [0.0, 0.001, 0.041, 0.367, 1.207, 2.443, 4.279, 5.473, 6.063]}, "notes_on_the_results": {"remarks": ["2 of the 6 melts showed Bragg peaks at first, and ended amorphous only when cooled again, faster.", "HSE06's highest filled and lowest empty levels at Γ, which may be a defect's, lie 4.62, 4.47, 4.33, 4.72 eV apart in the cells. It puts the six levels on each side of the gap 1.21 eV further apart, on average, than r²SCAN does.", "Tauc's line is fitted to the cells' mean r²SCAN spectrum of independent electrons, raised by that much, where α is 30,000 to 200,000 cm⁻¹. α first reaches 10,000 cm⁻¹ at 4.90 eV and 100,000 cm⁻¹ at 5.60 eV.", "The cells' own indices are 2.183, 2.176, 2.232, 2.216, and those cells' mean density is 5.320 g/cm³."]}, "run_times": ["melt and quench on the learned potential PET-MAD-S 1.6 (with VASP's single points, to correct its pressure), 6 runs (99 atoms): 4,613 to 10,746 s each on 4 vCPUs (AMD EPYC, Intel Xeon).", "r²SCAN+rVV10 relaxation in VASP, 6 runs (99 atoms): 344 to 1,028 s each on 16 vCPUs (AMD EPYC, Intel Xeon).", "r²SCAN response to a field in VASP, 4 runs (99 atoms): 1,100 to 2,241 s each on 16 vCPUs (AMD EPYC, Intel Xeon).", "r²SCAN+rVV10 force constants in VASP, 4 runs (99 atoms): 527 to 772 s each on 16 vCPUs (AMD EPYC, Intel Xeon).", "r²SCAN+rVV10 elastic constants in VASP, 6 runs (99 atoms): 901 to 1,405 s each on 16 vCPUs (AMD EPYC, Intel Xeon).", "HSE06 levels in VASP, 4 runs (99 atoms): 194 to 320 s each on 16 vCPUs (AMD EPYC, Intel Xeon).", "r²SCAN optical spectrum in VASP, 4 runs (99 atoms): 689 to 782 s each on 16 vCPUs (AMD EPYC, Intel Xeon)."]}